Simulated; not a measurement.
{"formula": "Ta2MnPt9", "space_group": "P4/mmm", "property": "altermagnetism and spin splitting", "method": {"name": "r²SCAN", "program": "dft", "known_error": "Its classing of a given order agreed with a second analysis for all 137 antiferromagnets in our tests, so it is as sure as the calculated order and structure."}, "notes": ["In the calculated order, spins are opposed in half of the Mn–Mn pairs at 3.96 Å and in all at 5.61 Å. The real crystal's pattern can be another.", "The values leave out spin–orbit coupling.", "The remaining notes are on the crystal's structure and ground state.", "r²SCAN can give a metal moments that are too large, or that the real one lacks, and can choose the wrong order."], "values": {"is_altermagnet": false, "largest_spin_moment_within_a_sphere_μB": 4.29}, "structure": {"cell": {"a": 3.964, "c": 11.829}, "sites": [["Ta", "2g", 0, 0, 0.3254], ["Mn", "1a", 0, 0, 0], ["Pt", "1c", 0.5, 0.5, 0], ["Pt", "2e", 0, 0.5, 0.5], ["Pt", "2h", 0.5, 0.5, 0.3357], ["Pt", "4i", 0, 0.5, 0.1704]], "relaxed_in": "r²SCAN", "starting_structure": "a calculated one from the Alexandria database"}, "ground_state": {"method": "r²SCAN", "program": "dft", "energy_above_hull_meV_per_atom": 26, "magnetic_order": "antiferromagnetic"}, "notes_on_the_results": {"notes": ["It isn't an altermagnet, since a translation takes one spin's atoms to the other's, which makes the two spins' bands the same at every k-point. None of the orders that were searched is one."]}}